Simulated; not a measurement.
{"step": "MoH2(Cp)* → MoH(Cp)* + H*", "abbreviations": {"Cp": "cyclopentadienyl, C5H5"}, "face": "Mo(321)", "about": "Part of a network of reactions for the thermal atomic layer deposition of Mo on itself. The slab was cut from the crystal at rev-vdW-DF2's lattice (a = 3.149 Å), and is 8.2 Å thick, with its lowest 45% of atoms held. It has narrow (110) terraces, between close-packed steps. In rev-vdW-DF2's tests of this slab with Cl, CO and an adatom, a finer k-mesh than the energies' moved an energy of adsorption by up to 0.02 eV (0.9%), a wider cell (where the site was the same) by 0.010 eV (0.5%), and more held layers by 0.007 eV (0.4%), where the percentages are of those energies' mean size.", "method": "Plane-wave PAW DFT in our DFT code. rev-vdW-DF2 made the structures and vibrations, from starts that learned potentials proposed, and r²SCAN+rVV10, optB88-vdW and RPBE are single points on those structures. optB88-vdW is close kin to rev-vdW-DF2, so their agreement shows little, and RPBE has no dispersion, so it binds large fragments too weakly. A star marks what is adsorbed. Each fragment is alone in its cell on a clean face, where a film that grows is crowded and rough. Energies are electronic, with no zero-point energy unless they say so. The slab is Mo66, with its lowest 30 atoms held, in a cell of 1.11 nm² by 25 Å, with a dipole correction. Its k-mesh is 2×2 shifted for structures and 3×3 for energies, which are extrapolated from a Gaussian smearing of 0.2 eV. Each energy had a search for lower electronic states. rev-vdW-DF2's also tested for a magnet, and the other methods have spin only where it found one. Wavenumbers are with the slab held still, so by the reduced mass the stretch of a bond to one of its atoms is too low, by up to about half where that atom is much the lighter. Reactants and products are each at their lowest found, and apart, from runs that aren't among those timed here. Atoms count as bonded within 1.22 times the sum of their covalent radii plus 0.1 Å, and hollows of different stacking aren't told apart.", "search": "The learned potential PET-MAD began 18 scans and 40 guesses with the bonds half made, and refined the lowest, which it also tried at 24 other places. Another learned potential climbed from 32 copies of the lowest tops. A second search began from a low pose of MoH2(Cp)* that DFT had relaxed, and DFT also tried pulling that apart. DFT tried 5 of the lowest paths, and a lower one may exist. Moves between sites and conformers are taken to be faster than the step. One calculator jumped between all these structures, which is the likely cause of any warning on its trajectory's energy.", "known_errors": ["Against 15 barriers of small molecules on Ru, Rh, Ir and NiAl, derived from measurements (three are those of functionals that match molecular beams, one of them RPBE), the mean absolute error was 0.41 eV (46% of the mean size) in rev-vdW-DF2, 0.50 (55%) in r²SCAN+rVV10, 0.35 (39%) in optB88-vdW and 0.16 (18%) in RPBE. On average rev-vdW-DF2 put the 7 from the gas 0.56 eV (77%) too low, the 5 splittings on the surface 0.29 eV (31%) too low and the 3 recombinations 0.28 eV (22%) too high. In rev-vdW-DF2, 29 differences between them of over 0.2 eV (0.87 on average) were 58% off, and 86% had the right sign. So rev-vdW-DF2 missed our pass mark (0.2 eV and 25%, with differences under 50% off and 85% right in sign). RPBE met it. Trends between faces are barely tested. No measured case had a halogen, a precursor or a large ligand, or was on Mo or a silicide.", "In all 26 whole reactions that were checked against tabulated enthalpies (of metal halides, carbonyls and RuO₄), all four methods put the way from the gaseous precursor to the film too far uphill, by a mean 1.6 to 1.9 eV a molecule (47% to 57% of the mean size). Their spread doesn't show this error, and how it's shared among the steps is unknown.", "A random 162 steps were searched again on PET-MAD alone, about three times as hard and from another seed. In rev-vdW-DF2 its top was over 0.1 eV lower (about 14% of a typical barrier) in 24, and that much higher in 11. Only 10 of the lower ones were converged saddles that lead to the products, and those were at most 0.5 eV lower.", "As a test of the program alone, VASP made r²SCAN+rVV10 single points on the same structures for 1099 steps of smaller fragments without spin. Its barriers differed from our DFT code's by a mean 0.004 eV (0.6% of their mean size), and by at most 0.03."], "outcome": "The top is a saddle that was converged on DFT's forces, with a negative curvature along its mode. DFT relaxations from its two sides gave the structures before and after it. Those could stop at 0.05 eV/Å, so either may be a shelf and no true minimum.", "top_above_the_reactants_eV": {"rev-vdW-DF2": 0.26, "r²SCAN+rVV10": 0.28, "optB88-vdW": 0.26, "RPBE": 0.26, "range": "0.02 eV, 8% of their mean size (0.02 eV without RPBE)"}, "reaction_energy_eV": {"rev-vdW-DF2": -0.13, "r²SCAN+rVV10": -0.17, "optB88-vdW": -0.17, "RPBE": -0.21, "range": "0.08 eV, 47% of their mean size (0.04 eV without RPBE)", "signs": "agree"}, "rates": {"about": "By transition-state theory, at kT/h over the highest in free energy of the top and the two sides, with no tunnelling, diffusion or count of equivalent paths. Where two fragments meet, a constant is per site, and is to be multiplied by both coverages. The adsorbate's atoms vibrate harmonically on a rigid slab, with imaginary modes and those under 50 cm⁻¹ raised to that, which understates the entropy of what is loosely bound.", "°C": [200, 300, 400], "forward": {"rev-vdW-DF2_zero_point_change_to_the_top_eV": -0.04, "rev-vdW-DF2_prefactor_over_the_top_at_300_°C_per_s": "1.2e+13", "log10_rate_constant_per_s": {"rev-vdW-DF2": [10.7, 11.1, 11.5], "r²SCAN+rVV10": [10.4, 10.9, 11.3], "optB88-vdW": [10.6, 11.1, 11.4], "RPBE": [10.6, 11.1, 11.4], "range": [0.3, 0.2, 0.2], "range_without_RPBE": [0.3, 0.2, 0.2]}}, "backward": {"rev-vdW-DF2_zero_point_change_to_the_top_eV": -0.03, "rev-vdW-DF2_prefactor_over_the_top_at_300_°C_per_s": "6.7e+12", "log10_rate_constant_per_s": {"rev-vdW-DF2": [8.9, 9.6, 10.1], "r²SCAN+rVV10": [8.3, 9.2, 9.7], "optB88-vdW": [8.5, 9.3, 9.8], "RPBE": [8.1, 8.9, 9.5], "range": [0.8, 0.7, 0.6], "range_without_RPBE": [0.6, 0.4, 0.4]}}}, "in_rev-vdW-DF2": {"apart": {"MoH2(Cp)*": "Mo to 6 Mo; C to 1 Mo (×2); C to 3 Mo (×2); H to 1 Mo (×3); H to 2 Mo", "MoH(Cp)*": "Mo to 6 Mo; C to 1 Mo (×2); C to 3 Mo (×2); H to 1 Mo (×3)", "H*": "H to 2 Mo"}, "along_the_path": {"before": {"eV_against_the_top_on_the_structures_mesh": -0.27, "parting_Mo1–H12_Å": 1.95, "bonded": "Mo to 6 Mo; C to 1 Mo (×2); C to 3 Mo (×2); H to 1 Mo (×3); H to 2 Mo"}, "top": {"eV_against_the_top_on_the_structures_mesh": 0.0, "parting_Mo1–H12_Å": 3.14, "bonded": "Mo to 6 Mo; C to 1 Mo (×2); C to 3 Mo (×2); H to 1 Mo (×3); H to 2 Mo"}, "after": {"eV_against_the_top_on_the_structures_mesh": -0.16, "parting_Mo1–H12_Å": 3.64, "bonded": "Mo to 6 Mo; C to 1 Mo (×2); C to 3 Mo (×2); H to 1 Mo (×3); H to 3 Mo"}}, "at_the_top": {"bonds_to_the_slab_Å": {"Mo1–Mo(s)": [2.48, 2.66, 2.72, 2.9, 2.98, 3.04], "C2–Mo(s)": [2.31], "C4–Mo(s)": [2.36, 2.4, 2.47], "H5–Mo(s)": [2.12], "C6–Mo(s)": [2.35, 2.38, 2.45], "H7–Mo(s)": [2.11], "C8–Mo(s)": [2.25], "H12–Mo(s)": [1.9, 1.92], "H13–Mo(s)": [1.88]}, "own_bonds_Å": {"Mo1–C2": 2.45, "C2–C4": 1.52, "C4–C6": 1.54, "Mo1–C8": 2.53, "C6–C8": 1.51, "Mo1–C10": 2.17, "C2–C10": 1.46, "C8–C10": 1.45, "Mo1–H13": 1.92}, "bader_charge_e": -1.71, "bader_charges_e": {"Mo1": 0.54, "C2": -0.28, "C4": -0.4, "C6": -0.39, "C8": -0.26, "C10": -0.2}, "work_function_eV": {"clean": 4.45, "with_it": 4.08}, "d_band_centre_of_the_bonded_atoms_when_clean_eV": -0.2, "largest_move_of_a_slab_atom_Å": 0.16, "wavenumbers_cm-1": "646i 130 136 178 191 228 249 271 276 377 380 517 541 653 692 703 779 812 827 842 915 984 998 1014 1022 1042 1080 1134 1135 1206 1257 1263 1275 1290 2515 2527 2967 2984 3071", "structure_Å": "Mo1 0.00 0.00 0.81; C2 -0.56 2.26 1.55; H3 0.14 3.00 1.96; C4 -1.78 2.76 0.79; H5 -2.14 3.76 1.21; C6 -2.86 1.68 1.02; H7 -3.75 2.16 1.54; C8 -2.19 0.64 1.90; H9 -2.81 -0.01 2.53; C10 -0.92 1.14 2.41; H11 -0.58 1.01 3.43; H12 2.56 -1.62 -0.02; H13 -0.20 -1.67 1.72; Mo(s) 1.24 -1.66 -1.42; Mo(s) -0.79 0.21 -1.53; Mo(s) 0.16 2.61 -0.61; Mo(s) 2.15 0.75 -0.67; Mo(s) -2.75 -0.48 0.03; Mo(s) -0.73 -2.45 0.09; Mo(s) -2.77 2.12 -1.39; Mo(s) -1.79 4.60 -0.70; Mo(s) -4.95 1.33 0.01; Mo(s) 4.24 -1.07 -0.73"}}, "run_times": ["a search for a fragment's poses with the learned potential PET-MAD (79 atoms): 582 s on 16 vCPUs (AMD EPYC).", "a search for a step's saddles with the learned potential PET-MAD, 2 runs (79 atoms): 307 to 717 s each on 16 vCPUs (AMD EPYC, Intel Xeon).", "rev-vdW-DF2 search for a saddle and its ends in our DFT code, with the learned potential PET-MAD choosing the steps, 4 runs (79 atoms): 443 to 1,478 s each on 16 vCPUs (AMD EPYC, Intel Xeon).", "rev-vdW-DF2 relaxation of a slab in our DFT code (66 atoms): 29 s on 16 vCPUs (AMD EPYC).", "rev-vdW-DF2 single point on a slab in our DFT code, with a search for lower electronic states, 3 runs (66 to 79 atoms): 16 to 368 s each on 16 vCPUs (AMD EPYC).", "r²SCAN+rVV10 single point on a slab in our DFT code, with a search for lower electronic states, 2 runs (66 to 79 atoms): 117 to 216 s each on 16 vCPUs (AMD EPYC, Intel Xeon).", "optB88-vdW single point on a slab in our DFT code, with a search for lower electronic states, 2 runs (66 to 79 atoms): 36 to 85 s each on 16 vCPUs (AMD EPYC, Intel Xeon).", "RPBE single point on a slab in our DFT code, with a search for lower electronic states, 2 runs (66 to 79 atoms): 34 to 77 s each on 16 vCPUs (AMD EPYC, Intel Xeon).", "searches for saddles and their ends with a learned potential, and not DFT (79 atoms): 31 s on one shared H100.", "rev-vdW-DF2 force constants of an adsorbate by finite differences in our DFT code, 3 runs (79 atoms): 482 to 606 s each on 16 vCPUs (AMD EPYC, Intel Xeon)."]}